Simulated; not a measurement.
{"formula": "LiCa3PtO6", "space_group": "R-3c", "property": "relaxed structure and formation energy", "method": {"name": "r²SCAN", "program": "our DFT code", "known_error": "On oxides and halides in our tests, it missed measured formation enthalpies by 0.07 eV per atom and volumes by 1% on average. Its competing phases and elements may have used any of our builds. Put on one zero, their energies agreed within 0.13 meV per atom in nine of ten, but about one magnetic run in fifty ended in another state."}, "notes": ["A learned potential took the relaxation's first steps, and DFT finished it. No distortion of lower symmetry was looked for, except any that an order of spins or orbitals brings, so the crystal may be unstable against one.", "The values with spin–orbit coupling rest on a further run, with no atom moved and the spins started along c. All the others leave it out. In our tests on six compounds, our DFT code and VASP differed by 0.01 eV per atom on average in the coupling's effect on the formation energy.", "The hull is built from a list of measured and predicted phases of these elements, in the same method. Most of those were relaxed by a learned potential and then loosely by DFT, which in a few left the potential's cell as it was.", "In our tests the cohesive energies of 22 transition metals missed by 0.4 eV per atom on average, and a compound carries its elements' errors in proportion.", "The states at the Fermi level are averaged over about 0.1 eV.", "The formation energy is relative to bcc Li, fcc Ca, fcc Pt and O₂ molecules.", "Our list of phases has no other structure of this formula, so none was compared.", "Without a U, r²SCAN can turn an insulating oxide or halide with moments into a metal.", "The magnetic orders were compared without spin–orbit coupling, which is strong on Pt, and can change which is lowest.", "r²SCAN can give a metal moments that are too large, or that the real one lacks, and can choose the wrong order."], "caution": "Some of these results are doubtful; see the notes after them.", "values": {"formation_energy_eV_per_atom": -2.298, "energy_above_hull_meV_per_atom": 0, "cohesive_energy_eV_per_atom": 5.08, "band_gap_eV": 0.0, "states_at_fermi_level_per_eV_per_atom": 0.38, "unenhanced_sommerfeld_coefficient_mJ_per_K2_per_mol_of_atoms": 0.89, "density_g_per_cm3": 5.27, "volume_Å3_per_atom": 11.98, "magnetic_order": "ferromagnetic", "kind_of_order_is_decided_in_this_method": true, "net_moment_μB_per_formula_unit": 1.0, "formation_energy_with_spin_orbit_eV_per_atom": -2.315, "band_gap_with_spin_orbit_eV": 0.0, "states_at_fermi_level_with_spin_orbit_per_eV_per_atom": 0.38, "dimensions_of_bonding": 3, "is_polar": false, "nearest_neighbours_Å": {"Pt–O": 1.98, "Li–O": 2.22, "Ca–O": 2.31}, "neighbours": {"Li": "6 O at 2.22 Å [distorted LiO₆ trigonal prism]", "Ca": "8 O at 2.31 to 2.70 Å", "Pt": "6 O at 1.98 Å [PtO₆ octahedron]", "O": "1 Pt at 1.98 Å, 1 Li at 2.22 Å and 4 Ca at 2.31 to 2.70 Å"}, "shortest_distances_of_other_pairs_Å": {"Li–Pt": 2.69, "Ca–Pt": 3.09, "Li–Ca": 3.3, "Ca–Ca": 3.46}, "lowest_mixture_of_other_formulas": [{"formula": "CaO", "space_group": "Fm-3m", "share_of_atoms": 0.333, "formation_energy_eV_per_atom": -3.219, "structure_is_from": "the Materials Project"}, {"formula": "Ca5Pt3O12", "space_group": "P-62m", "share_of_atoms": 0.303, "formation_energy_eV_per_atom": -2.027, "structure_is_from": "our own calculations"}, {"formula": "Li2PtO3", "space_group": "C2", "share_of_atoms": 0.273, "formation_energy_eV_per_atom": -1.495, "structure_is_from": "the Materials Project"}, {"formula": "CaO2", "space_group": "C2/c", "share_of_atoms": 0.091, "formation_energy_eV_per_atom": -2.161, "structure_is_from": "OQMD"}], "energy_above_that_mixture_meV_per_atom": -6}, "structure": {"cell": {"a": 9.205, "c": 10.772}, "sites": [["Li", "6a", 0, 0, 0.25], ["Ca", "18e", 0.3581, 0, 0.25], ["Pt", "6b", 0, 0, 0], ["O", "36f", 0.0286, 0.1866, 0.3928]], "relaxed_in": "r²SCAN", "before_relaxation": {"source": "a guess, made by putting other elements into a known structure and scaling its cell", "space_group": "R-3c", "cell": {"a": 9.146, "c": 11.008}, "sites": [["Li", "6a", 0, 0, 0.25], ["Ca", "18e", 0.3594, 0, 0.25], ["Pt", "6b", 0, 0, 0], ["O", "36f", 0.024, 0.1819, 0.3982]]}}, "notes_on_the_results": {"notes": ["Through its 6 O, Li shares faces with 2 Pt, edges with 9 Ca, and corners with 6 Ca. Through its 8 O, Ca shares faces with 4 Ca and 2 Pt, edges with 3 Li and 4 Ca, and corners with 2 Li, 4 Ca and 2 Pt. Through its 6 O, Pt shares faces with 2 Li and 6 Ca, and corners with 6 Ca.", "The Pt ions lie on a symmetry axis and, by a rough count from the net moment, may have their d level partly filled. Uniform strains that split it led to no clearly lower state, but no run started from a Jahn–Teller distortion that alternates from ion to ion. So r²SCAN could have missed a gap that needs such a distortion, or an order of the orbitals or charges.", "Spin–orbit coupling takes its largest spin moment from 0.32 to 0.21 μB."]}, "run_times": {"relaxation_and_ground_state": ["The learned potential PET-MAD, first guess at the structure, which DFT may not use (22 atoms): 8 s on 4 vCPUs (AMD EPYC).", "Our DFT code, r²SCAN single point, 4 runs (22 atoms): from 16 s (108 k-points, light settings) to 30 s (54 k-points, spin-polarised) on 4 vCPUs (Intel Xeon), summing to 98 s.", "Our DFT code, r²SCAN single point, 12 runs (spin-polarised): from 5 s (22 atoms, 54 k-points, light settings) to 2.0 min (44 atoms, 256 k-points) on 16 vCPUs, summing to 5.7 min.", "Our DFT code, r²SCAN relaxation, 8 runs (spin-polarised): from 17 s (22 atoms, 175 k-points, 5 steps) to 5.2 min (88 atoms, 40 k-points, 5 steps) on 16 vCPUs (Intel Xeon), summing to 22 min.", "Our DFT code, r²SCAN single point (22 atoms, 108 k-points, spin-polarised, light settings): 49 s on 16 vCPUs (Intel Xeon).", "Our DFT code, r²SCAN single point with band energies, 2 runs (22 atoms, 8×8×8 k-mesh, spin-polarised): 28 s (bands at 4 k-points) and 35 s (bands at 98 k-points) on 16 vCPUs (Intel Xeon).", "Our DFT code, r²SCAN single point with density of states (22 atoms, 108 k-points, 864-point k-mesh for the density of states, spin-polarised): 59 s on 16 vCPUs (Intel Xeon).", "Our DFT code, r²SCAN+SOC single point with density of states (22 atoms, 108 k-points, 864-point k-mesh for the density of states): 2.5 min on 16 vCPUs (Intel Xeon).", "Together these used 8.8 vCPU-hours."]}}